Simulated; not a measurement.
{"formula": "Ni8Ga", "space_group": "I4/mmm", "property": "magnetic moments under pressure", "method": {"name": "r²SCAN, from cells of slightly less and more volume with the shape and atoms relaxed, at 0 K", "program": "dft", "known_error": "In our tests of r²SCAN on three strongly magnetic metals, the net moment's fall with pressure was within 12% of the measured one in two of them, but three times too small in YFe₂, and in 29 crystals whose d ln m/d ln V was 1 or more, another meta-GGA found no magnetic order in half, and typically differed by a factor of two in the rest."}, "notes": ["The remaining notes are on the crystal's structure and ground state.", "r²SCAN can give a metal moments that are too large, or that the real one lacks, and can choose the wrong order."], "structure": {"cell": {"a": 7.421, "c": 3.512}, "sites": [["Ni", "8h", 0.3318, 0.3318, 0], ["Ni", "8i", 0.3355, 0, 0], ["Ga", "2a", 0, 0, 0]], "relaxed_in": "r²SCAN", "starting_structure": "a calculated one from the Alexandria database"}, "values": {"log_moment_slope_with_log_volume": 1.34, "hydrostatic_bulk_modulus_GPa": 210}, "ground_state": {"method": "r²SCAN", "program": "dft", "energy_above_hull_meV_per_atom": 25, "magnetic_order": "ferromagnetic"}, "notes_on_the_results": {"notes": ["With 2% less and more volume (steps of 0.02 in ln V), and the shape and atoms relaxed, in the same magnetic order, the pressure changes by +4.42 and −3.98 GPa, which is a bulk modulus of 210 GPa. Each 1% of volume changes a by 0.33% and c by 0.34%.", "The integral of the spin density's size, which is 0.59 μB per atom, changes by −2.45% when squeezed and by +2.90% when stretched, so d ln m/d ln V is 1.34. The net moment changes by −0.089 and +0.110 μB per formula unit."]}, "run_times": {"this_property": ["r²SCAN relaxation in a fixed cell, 7 runs (9 atoms, 1,029 k-points, spin-polarised): from 13 s (1 step) to 23 s (3 steps) on 16 vCPUs (AMD EPYC), summing to 2.0 min."]}}